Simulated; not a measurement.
{"material": "CaSi2", "structure_type": "space group R-3m", "space_group": "R-3m (166)", "method": "Plane-wave PAW DFT, on a perfect, fully ordered crystal. r²SCAN, PBEsol and RPBE each relaxed it at 0 K within its space group, and searched its primitive cell for a lower electronic or magnetic state. Each keeps its own lattice. The main method is r²SCAN, whose lattice and moments any further method takes, with no such search. Spin–orbit coupling is left out unless it's named. Each film or square line is a flawless single crystal at 295 K, with the bulk's bands, and with walls that are assumed to scatter every electron diffusely. Grain boundaries, liners, surface states and confinement are left out, so the narrowest widths only show that model's limit. It's solved in the relaxation-time approximation, in which each state takes the transport time of the nearest patch of the Fermi surface in the bulk's full Boltzmann solution for scattering by phonons. A mean is over 192 evenly spread orientations, as for long grains in series.", "lab_check": "This model passed its lab check on elemental metals' films. With diffuse faces the main method differed from 16 measured rises in resistivity of thin single-crystal films, of 6 elemental metals and nearly all from one laboratory, by 39% on average (12 too low), where our limit for passing is 50%, and gave about half of the one magnet's. It differed from 12 less certain values by a factor of 1.5 on average. An earlier study of this model missed a stricter limit on more films. Lines are unchecked. No compound has a firm check.", "conventional_cell_by_method": {"r²SCAN": {"a_A": 3.8689, "c_A": 30.3223}, "PBEsol": {"a_A": 3.852, "c_A": 29.7763}, "RPBE": {"a_A": 3.9052, "c_A": 30.7947}}, "primitive_cell_in_r²SCAN": {"vectors_A": [[1.9345, 1.1169, 10.1074], [-1.9345, 1.1169, 10.1074], [0.0, -2.2337, 10.1074]], "fractional_sites": [["Ca", 0.9199, 0.9199, 0.9199], ["Ca", 0.0801, 0.0801, 0.0801], ["Si", 0.6533, 0.6533, 0.6533], ["Si", 0.3467, 0.3467, 0.3467], ["Si", 0.1824, 0.1824, 0.1824], ["Si", 0.8176, 0.8176, 0.8176]]}, "largest_difference_from_a_fuller_solution_on_the_Cartesian_axes_at_5_to_20_nm_percent": {"r²SCAN": 0.7, "PBEsol": 0.6, "RPBE": 0.5}, "widths_nm": [2, 3, 4, 5, 7, 10, 15, 20, 30, 50], "mean_resistivity_uohm_cm": {"r²SCAN": {"bulk": 27.2, "film": [141.0, 108.0, 89.7, 78.4, 65.0, 54.3, 45.5, 40.9, 36.2, 32.3], "line": [296.0, 208.0, 163.0, 136.0, 105.0, 81.7, 63.3, 54.0, 44.7, 37.3]}, "PBEsol": {"bulk": 22.9, "film": [117.0, 88.9, 74.0, 64.7, 53.5, 44.7, 37.5, 33.7, 29.9, 26.9], "line": [241.0, 169.0, 133.0, 111.0, 85.7, 66.6, 51.7, 44.1, 36.7, 30.8]}, "RPBE": {"bulk": 29.4, "film": [144.0, 110.0, 92.0, 80.7, 67.1, 56.3, 47.5, 42.9, 38.2, 34.4], "line": [295.0, 208.0, 164.0, 137.0, 106.0, 83.2, 64.9, 55.7, 46.6, 39.3]}}, "least_and_most_of_the_orientations_tried_in_r²SCAN_uohm_cm": {"film": {"5 nm": [42.8, 124.0], "10 nm": [35.9, 78.5], "20 nm": [31.9, 53.2]}, "line": {"5 nm": [78.9, 186.0], "10 nm": [55.1, 106.0], "20 nm": [41.6, 65.9]}}, "by_top_face_in_r²SCAN_uohm_cm": {"(0001), with the current along [11-20]": {"film": {"5 nm": 42.8, "10 nm": 35.9, "20 nm": 31.9}, "line": {"5 nm": 79.0, "10 nm": 55.1, "20 nm": 41.7}}, "(0001), with the current at right angles to [11-20]": {"film": {"5 nm": 42.8, "10 nm": 35.9, "20 nm": 31.9}, "line": {"5 nm": 84.9, "10 nm": 56.4, "20 nm": 41.6}}, "(10-10), with the current along [-12-10]": {"film": {"5 nm": 65.5, "10 nm": 47.6, "20 nm": 37.3}, "line": {"5 nm": 79.0, "10 nm": 55.2, "20 nm": 41.7}}, "(10-10), with the current at right angles to [-12-10]": {"film": {"5 nm": 59.0, "10 nm": 44.4, "20 nm": 36.2}, "line": {"5 nm": 83.9, "10 nm": 57.6, "20 nm": 43.2}}, "(11-20), with the current along [1-100]": {"film": {"5 nm": 61.8, "10 nm": 45.6, "20 nm": 36.4}, "line": {"5 nm": 84.9, "10 nm": 56.4, "20 nm": 41.6}}, "(11-20), with the current at right angles to [1-100]": {"film": {"5 nm": 54.2, "10 nm": 42.5, "20 nm": 35.5}, "line": {"5 nm": 83.9, "10 nm": 57.6, "20 nm": 43.1}}, "(10-11), with the current along [-12-10]": {"film": {"5 nm": 66.4, "10 nm": 48.1, "20 nm": 37.7}, "line": {"5 nm": 78.9, "10 nm": 55.1, "20 nm": 41.7}}, "(10-11), with the current at right angles to [-12-10]": {"film": {"5 nm": 74.6, "10 nm": 51.7, "20 nm": 39.3}, "line": {"5 nm": 97.8, "10 nm": 63.6, "20 nm": 45.6}}}, "mean_resistivity_of_a_10_nm_line": {"range_across_methods_as_percent_of_their_mean": 21.0, "over_copper's_in_the_same_functional": {"r²SCAN": 10.1, "PBEsol": 8.3, "RPBE": 9.58}}, "mean_resistivity_of_a_5_nm_line": {"range_across_methods_as_percent_of_their_mean": 20.0, "over_copper's_in_the_same_functional": {"r²SCAN": 9.38, "PBEsol": 7.73, "RPBE": 8.88}}, "run_times": ["r²SCAN relaxation of the crystal, with a search for lower electronic states, in the DFT code (6 atoms): 158 s on 16 vCPUs (AMD EPYC).", "PBEsol relaxation of the crystal, with a search for lower electronic states, in the DFT code (6 atoms): 85 s on 32 vCPUs (AMD EPYC).", "RPBE relaxation of the crystal, with a search for lower electronic states, in the DFT code (6 atoms): 105 s on 32 vCPUs (AMD EPYC).", "r²SCAN phonons and phonon-limited resistivity, in the DFT code (6 atoms): 1,583 s on 32 vCPUs (AMD EPYC).", "PBEsol phonons and phonon-limited resistivity, in the DFT code (6 atoms): 560 s on 32 vCPUs (AMD EPYC).", "RPBE phonons and phonon-limited resistivity, in the DFT code (6 atoms): 700 s on 32 vCPUs (AMD EPYC)."]}